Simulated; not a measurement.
{"formula": "Ni8Ge", "space_group": "I4/mmm", "property": "magnetic ground state among collinear orders", "method": {"name": "r²SCAN", "program": "dft", "known_error": "On metals of V to Ni other than oxides and halides in our tests, it told rightly whether a magnet has a net moment or is an antiferromagnet in 82 of 96, made strong magnets' net moments 14% too large on average, and gave moments to 13 of 22 that have no magnetic order. Its competing phases and elements may have used one too. Put on one zero, their energies agreed within 0.13 meV per atom in nine of ten, but about one magnetic run in fifty ended in another state."}, "notes": ["The moments are spins alone, and a site's is that within a sphere whose radius is about 0.4 of its atom's shortest bond.", "A label such as Ni1 counts that element's sites, in the structure's order.", "Moments that are too large can reverse the polarisation's sign, as they do in iron.", "In our tests r²SCAN made most magnetic metals' net moments too large, a few by over half. A weak moment can be several times too large, and even a large one may not be real."], "caution": "Some of these results are doubtful; see the notes after them.", "structure": {"cell": {"a": 7.414, "c": 3.525}, "sites": [["Ni", "8h", 0.3329, 0.3329, 0], ["Ni", "8i", 0.3353, 0, 0], ["Ge", "2a", 0, 0, 0]], "relaxed_in": "r²SCAN", "starting_structure": "a calculated one from the Alexandria database"}, "values": {"magnetic_order": "ferromagnetic", "kind_of_order_is_decided_in_this_method": true, "net_moment_μB_per_formula_unit": 4.16, "magnetisation_T": 0.5, "site_moments_μB": {"Ni1": 0.52, "Ni2": 0.63}, "spin_polarisation_at_fermi_level_percent": -51, "list_of_orders": [{"order": "parallel spins", "energy_meV_per_magnetic_atom": 0}, {"order": "spins opposed in all of the Ni2–Ni2 pairs at 2.44 Å, half of the Ni1–Ni2 pairs at 2.47 Å, 1/4 of the Ni1–Ni1 pairs at 2.48 Å and none of the Ni2–Ni2 pairs at 3.52 Å (0.3 to 0.6 μB on Ni)", "energy_meV_per_magnetic_atom": 27}, {"order": "spins opposed in none of the Ni2–Ni2 pairs at 2.44 Å, all of the Ni1–Ni2 pairs at 2.47 Å, half of the Ni1–Ni1 pairs at 2.48 Å and none of the Ni2–Ni2 pairs at 3.52 Å (0.4 μB on Ni)", "energy_meV_per_magnetic_atom": 29}]}, "ground_state": {"method": "r²SCAN", "program": "dft", "energy_above_hull_meV_per_atom": 35}, "notes_on_the_results": {"notes": ["By their coarse meshes of k-points, the list's energies can be several meV off.", "The polarisation is averaged over about 0.1 eV, and is negative since it favours the minority spin.", "This is the lowest state found from 11 collinear starts. The list's distances and energies, per Ni, are from rougher runs with fewer k-points, on the structure relaxed from parallel spins. With the two compared states relaxed and with the full k-points, the best other state lies 25 meV per Ni higher. The list leaves out further states, from +34 up."]}}